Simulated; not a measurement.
{"formula": "GdNHBr", "space_group": "P6_3mc", "property": "lattice thermal conductivity", "of": {"temperature_K": 300}, "method": {"name": "the phonons' Boltzmann equation with three-phonon, four-phonon and isotope scattering but none by spins, and wave-like tunnelling between branches, on forces from r²SCAN+rVV10", "program": "The DFT code, phono3py 4.13 and FourPhonon 1.3, with our own scripts for the force constants", "known_error": "In our tests near 300 K, some in PBEsol, crystals that were too anharmonic for this method or had imaginary modes came out at 0.3 to 4 times the measured value."}, "notes": ["The crystal is taken as perfectly ordered, and any mixing of its elements on one kind of site, as in a solid solution, would usually lower the conductivity, and greatly if their masses differ widely.", "Wavevectors q are in the reciprocal axes of the conventional cell.", "The remaining notes are on the crystal's structure and ground state.", "The gap in r²SCAN+rVV10 is typically 20 to 30% too narrow, by our tests.", "r²SCAN+rVV10 can choose the wrong magnetic order, or give one to a crystal that really has none."], "caution": "Some of these results are doubtful; see the notes after them.", "structure": {"cell": {"a": 3.877, "c": 10.739}, "sites": [["Gd", "2b", "1/3", "2/3", 0], ["N", "2a", 0, 0, 0.0547], ["H", "2a", 0, 0, 0.1503], ["Br", "2b", "1/3", "2/3", 0.3064]], "relaxed_in": "r²SCAN+rVV10", "starting_structure": "a calculated one, made by putting other elements into a structure from the Materials Project or the Crystallography Open Database and relaxing it with the learned potential PET-OMat"}, "values": {"conductivity_W_per_m_K": null}, "ground_state": {"method": "r²SCAN+rVV10", "program": "dft", "energy_above_hull_meV_per_atom": 0, "magnetic_order": "antiferromagnetic"}, "notes_on_the_results": {"notes": ["The conductivity isn't settled, since the calculation gives its phonons a mean width of 10.6% of their frequencies, which is too wide for the method, whose limit is 8%. That width may be the method's error, since the crystal has stiff bonds, with phonons up to 3395 cm⁻¹, and where such bonds swing, as in a molecular ion, this method can overstate four-phonon scattering. Without four-phonon scattering, whose calculated rates are unsure once they are so high, the mean width would be 0.8%. The fitted force constants give no imaginary phonon.", "The solution itself came to 5.87 W/(m K), as a mean over directions. That and the figures below may be far off, and count as no values. In our tests, crystals that were too anharmonic mostly came out at 0.4 to 0.9 times their measured conductivities, but CuI at 4 times. The force constants were fitted to the forces in 28 randomly displaced supercells, with Born charges found by perturbation theory with PBEsol, on the crystal as relaxed in that.", "By direction, the solution came to 7.34 W/(m K) in the plane of a and b, and 2.94 along c.", "The forces are those of the antiferromagnetic state that was calculated, at 0 K. Its spins then have less symmetry than the crystal, so the fit averages the force constants over their domains, and misses the harmonic forces by 0.9%. Heat that the spins carry is left out, and so is their scattering of phonons. That scattering would lower the lattice's part, above all where the spins are disordered. In our test at 300 K, MnF₂, MnO and MnTe, and NiO and Fe₂O₃ with a U, came out at 0.7 to 1.4 times their measured conductivities, but Cr₂O₃ at 3.4 times.", "The heat capacity is 1.78 MJ/(m³ K). In displacements as large as classical thermal motion's, the cubic forces are 18% of the harmonic ones. The strongest bonds set that figure, which says little of a loosely held atom. Over all the modes, most of which carry little heat, the phonons' widths are on average 10.6% of their frequencies, and would be 0.8% without four-phonon scattering. Four-phonon collisions make 15% of the scattering of those that carry the heat.", "Half of the heat is carried by phonons below 70 cm⁻¹, and nine tenths below 142, in a spectrum that reaches 3395 and whose widest gap runs from 681 to 3391. Half is carried by free paths of over 21 nm, in modes that hold 3.9% of the heat capacity. Half is carried by phonons that are faster than 2.1 km/s, and half by those that live longer than 9.4 ps. These medians follow whichever modes still carry the heat, so more scattering can raise them. Those figures are of the mean over directions. In the worst one, half of the heat is carried by modes that hold 0.46% of the heat capacity, and the carriers' velocities have a median component that way of 1.7 km/s, and their lifetimes a median of 14 ps. In the best, those are 2.7%, 1.7 km/s and 9.0 ps.", "By frequency, in steps of 20 cm⁻¹ from zero, the shares of the heat are 9, 19, 14, 17, 16, 9, 5, 3 and 2%, with 5% above 180. By branch, counted from the lowest at each wavevector, the first 6 carry 8, 14, 24, 15, 12 and 5%, and the other 18 together 22%.", "These are the 8 modes with the largest shares of the heat on this mesh of 1,445 wavevectors, each with its number of equivalent wavevectors, its frequency, speed and lifetime, and their joint share: branch 3 at q = (1/17, 0, 0), ×6, 27 cm⁻¹, 4.5 km/s, 78 ps, 6.1%; branch 2 at q = (1/17, 0, 0), ×6, 14 cm⁻¹, 2.4 km/s, 140 ps, 2.9%; branch 3 at q = (1/17, 0, 1/5), ×12, 33 cm⁻¹, 4.0 km/s, 25 ps, 2.8%; branch 2 at q = (1/17, 0, 1/5), ×12, 19 cm⁻¹, 2.2 km/s, 68 ps, 2.3%; branch 1 at q = (1/17, 0, 1/5), ×12, 19 cm⁻¹, 2.2 km/s, 45 ps, 1.5%; branch 4 at q = (2/17, 0, 1/5), ×12, 56 cm⁻¹, 4.0 km/s, 16 ps, 1.4%; branch 1 at q = (1/17, 0, 0), ×6, 12 cm⁻¹, 2.1 km/s, 75 ps, 1.3%; branch 3 at q = (1/17, 1/17, 0), ×6, 45 cm⁻¹, 3.9 km/s, 28 ps, 1.2%. The modes nearest Γ also stand for the longer waves that the mesh misses, so their shares, and those of the lowest frequencies, depend on the mesh. The four-phonon rates are sampled at random, so the lifetime and share of a mode that is scattered mostly that way can be far off.", "It would be 26% higher without four-phonon scattering, 2% higher with one isotope of each element, and 3% lower by relaxation times, which treat every collision as resisting the flow. Tunnelling between modes gives 5% of it, or 0.31 W/(m K), which is left out of the shares of the heat above. Our own correction for the longest sound waves, which phono3py's mesh samples poorly, gives 8% of the conductivity. In grains of 100 nm, whose walls scatter every phonon, it is 4.34 W/(m K), or 74% as much. That includes 0.31 W/(m K) of tunnelling, which was calculated again with the walls' scattering added to the modes' widths. Of the heat in those grains, tunnelling aside, half is carried below 82 cm⁻¹ and nine tenths below 156, and the lowest three branches carry 36%. With tunnelling, the conductivity within such a grain is 5.43 W/(m K) along a, 5.43 along b and 2.16 along c. Tunnelling isn't calculated again for the mean values without four-phonon scattering and with one isotope of each element, but is held at 0.31 W/(m K).", "By the fitted force constants, the lowest optical mode at Γ is 45 cm⁻¹, moving the atoms mostly perpendicular to c, with 78% of its kinetic energy on Gd and 16% on Br; and the lowest mode of the waves that double the cell, at A, is 30 cm⁻¹, moving the atoms mostly perpendicular to c, with 67% of its kinetic energy on Gd and 27% on Br. Under 40 cm⁻¹ the fit can be off by tens of cm⁻¹, and can hide a weak instability. A mode can be low because its atoms are heavy, so these shares needn't show which atom is held most loosely.", "At 300 K its phonons are strongly damped. Heat then also shifts their frequencies, which is left out, and can change the value by a third or more. The widths and the four-phonon share may be too high, and the conductivity too low, since the crystal has stiff bonds, with phonons up to 3395 cm⁻¹, and where such bonds swing, as in a molecular ion, this method can overstate four-phonon scattering. Hydrogen's zero-point motion is large, and its effect on the force constants is left out. In our test, r²SCAN gave LiH 1.5 times its measured conductivity, and NaH 3 times a pressed pellet's.", "A separate calculation of its harmonic spectrum, by frozen waves, found no imaginary mode at its own wavevectors.", "The remaining notes are on the crystal's structure and ground state.", "The crystal's strongest bonds, judged by their lengths, formed layers before its relaxation, and now form a three-dimensional network."]}, "run_times": {"this_property": ["Drawing of randomly displaced supercells: 2 s on 4 vCPUs (Intel Xeon).", "r²SCAN+rVV10 single point, 32 runs (spin-polarised): from 24 s (96 atoms, 2 k-points) to 3.6 min (160 atoms, 6 k-points) on 16 vCPUs (Intel Xeon), summing to 42 min.", "PBEsol single point (32 atoms, 24 k-points, spin-polarised): 50 s on 4 vCPUs (Intel Xeon).", "PBEsol single point (32 atoms, 72 k-points, spin-polarised): 17 s on 16 vCPUs (Intel Xeon).", "PBEsol relaxation (32 atoms, 24 k-points, spin-polarised, 6 steps): 21 s on 16 vCPUs (Intel Xeon).", "PBEsol single point with band energies, 2 runs (32 atoms, 72 k-points, spin-polarised): 37 s (bands at 8 k-points) and 72 s (bands at 43 k-points) on 16 vCPUs (Intel Xeon).", "PBEsol DFPT permittivity and Born charges with their ground state (32 atoms, 36 k-points, further k-points of its own for the field's response, spin-polarised): 81 s on 16 vCPUs (Intel Xeon).", "phono3py and FourPhonon, phonon Boltzmann transport with three-phonon scattering and randomly sampled four-phonon processes, after a fit of force constants to given forces (8 atoms, 1,445 three-phonon q-points): 2.7 min on 16 vCPUs (Intel Xeon).", "Together these used 13 vCPU-hours."]}}